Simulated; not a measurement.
{"material": "amorphous Hf₆₀Al₄₀ oxynitride with 41% N", "nominal_atomic_percent": {"Al": 16.04, "Hf": 24.06, "N": 24.56, "O": 35.34}, "how_its_cells_were_made": "The learned potential PET-MAD-S 1.6 cooled 6 melts of about 99 atoms (starting temperature 3900 to 4300 K) at 85 to 280 K/ps, with its pressure corrected to DFT's, to 45% of their starting temperature, and then to 300 K in a few ps. VASP, in r²SCAN+rVV10 without spin, then relaxed each glass's atoms and volume at 0 K. Springs kept the hot anions from pairing. So fast a quench leaves more disorder than a real glass has, and the composition may really crystallise or unmix.", "cell": "Number 1 of 6. One cell's values scatter about the glass's.", "atoms_in_the_cell": {"Al": 16, "Hf": 23, "N": 24, "O": 34}, "structure": {"method": "A learned potential's quench, last relaxed in r²SCAN+rVV10 by our DFT code.", "cubic_cell_side_angstrom": 10.517, "positions_angstrom": {"Al": [[4.28, 10.34, 0.51], [9.93, 2.26, 10.44], [3.01, 5.1, 8.77], [8.23, 4.43, 3.18], [3.77, 0.15, 5.33], [7.86, 3.03, 7.69], [1.1, 9.57, 3.33], [0.94, 6.76, 10.34], [5.96, 6.99, 1.09], [5.77, 2.44, 2.48], [2.8, 1.48, 2.89], [3.31, 5.75, 1.19], [8.07, 10.49, 6.14], [9.91, 0.63, 8.45], [5.32, 5.07, 6.68], [4.82, 7.97, 5.96]], "Hf": [[1.37, 6.82, 5.53], [10.5, 2.8, 5.35], [8.15, 5.73, 6.25], [1.36, 10.11, 0.56], [6.59, 8.59, 8.72], [5.72, 5.68, 3.85], [7.24, 0.96, 10.44], [9.83, 8.11, 8.1], [0.45, 4.51, 2.32], [5.51, 3.73, 9.95], [2.9, 4.15, 4.05], [6.09, 2.62, 5.2], [0.94, 10.05, 6.11], [2.94, 8.54, 8.33], [3.85, 8.05, 3.01], [2.3, 2.68, 0.12], [6.44, 9.51, 3.31], [8.22, 5.6, 10.4], [8.85, 8.95, 0.71], [5.17, 0.72, 7.98], [2.56, 2.03, 7.32], [0.31, 4.92, 7.89], [8.91, 0.86, 2.97]], "N": [[9.47, 3.91, 6.79], [2.92, 10.4, 7.11], [4.92, 9.34, 4.75], [5.65, 10.18, 9.78], [10.02, 6.07, 9.39], [10.35, 10.13, 2.07], [2.27, 0.25, 4.22], [3.85, 5.7, 2.97], [4.53, 1.68, 6.19], [6.53, 3.88, 3.32], [9.57, 9.92, 7.05], [1.06, 5.19, 4.2], [8.62, 9.88, 9.51], [0.68, 1.05, 9.83], [1.93, 3.12, 2.47], [3.53, 4.36, 0.01], [2.88, 0.93, 1.14], [6.85, 4.13, 6.52], [1.19, 8.31, 7.28], [6.11, 7.47, 2.88], [4.81, 8.01, 7.79], [7.6, 10.18, 1.65], [5.81, 2.2, 0.73], [7.4, 7.52, 0.01]], "O": [[10.14, 0.94, 4.66], [8.14, 5.77, 4.32], [4.75, 9.73, 2.09], [8.9, 2.06, 8.96], [4.58, 4.37, 5.26], [4.26, 2.36, 3.46], [8.06, 9.87, 4.48], [4.61, 4.78, 8.19], [2.08, 5.6, 7.07], [1.82, 3.64, 8.58], [0.57, 1.48, 7.07], [6.22, 5.26, 0.65], [3.3, 7.36, 5.09], [10.08, 6.47, 6.62], [6.69, 10.02, 7.2], [8.97, 5.12, 1.71], [2.4, 6.67, 9.38], [6.41, 2.14, 8.61], [0.62, 8.56, 4.67], [3.73, 1.95, 9.02], [4.23, 7.27, 0.93], [7.75, 1.74, 6.21], [5.91, 6.53, 5.79], [7.52, 4.3, 9.12], [2.12, 8.66, 2.22], [3.01, 9.4, 10.08], [0.31, 8.42, 10.23], [6.71, 1.32, 3.57], [9.49, 3.22, 3.53], [7.91, 7.35, 7.61], [1.47, 5.99, 1.3], [1.98, 3.05, 5.64], [0.4, 3.61, 0.33], [8.76, 1.95, 1.16]]}}, "density": {"method": "The volume that VASP's r²SCAN+rVV10 gave after the learned potential's quench.", "known_error": "It was 4% from the measured density (root mean square) in 45 oxide glasses and dense films.", "g_per_cm3": 7.73}, "thermal_conductivity": {"method": "Calculated by the harmonic theory of Allen and Feldman, in r²SCAN+rVV10 without spin, by our plane-wave PAW DFT code. That relaxed the cell's atoms again at its volume, to 0.003 eV/Å, and found its force constants by perturbation theory, at 500 eV and Γ. They were interpolated to 4×4×4 wavevectors, with the long-ranged forces of the Born charges. A mode's diffusivity sums its couplings to the others by the heat flux, and we gave that sum's delta function a Gaussian's standard deviation of 1.3 meV, which is four spacings of the lower half of the modes. The modes have Bose–Einstein statistics, and the structure is frozen at every temperature. Anharmonicity, the long free paths of sound waves, any electrons' heat and a film's interfaces are left out.", "known_error": "It usually reads low, and it failed its check on films. For about 55 bulk oxide glasses at room temperature, it gave a median 0.8 of the measured value, and 0.65 to 1.1 for eight in ten. About a quarter of those were measured as diffusivities, which we multiplied by our own heat capacities. For 19 oxide and nitride films the median was 0.8 too, but that range was 0.5 to 1.6, and it predicted the changes between one laboratory's films no better than assuming none. In–Zn and In–Ga–Zn oxides read 0.45 to 0.75, and no oxide of Hf or Zr could be checked. Other temperatures are nearly unchecked, and the cold values can be much lower still, as Si₃N₄'s was at 100 K.", "at_300_k_w_per_m_k": 0.785, "along_x_y_and_z_at_300_k_w_per_m_k": [0.857, 0.755, 0.743], "by_temperature_w_per_m_k": {"100 K": 0.343, "150 K": 0.493, "200 K": 0.618, "250 K": 0.713, "300 K": 0.785, "400 K": 0.878, "500 K": 0.932, "600 K": 0.965}}, "dielectric_response": {"method": "Perturbation theory in r²SCAN+rVV10 by our DFT code, on a shifted 2×2×2 mesh, with the ions' part from the harmonic modes at Γ. One soft mode can dominate that part in a cell.", "known_error": "These weren't themselves checked against measurements. In 356 oxide cells both constants were a median 2% above those of a method in VASP, whose static constant erred by about 25% against measured oxides. That one was 1.6 to 1.8 times too high for five of nine films with much La or Zr, and only 0.4 to 0.6 of the four highest measured constants, those of Nb₂O₅, SrTa₂O₆, LaLuO₃ and a bismuth borate.", "electronic_dielectric_constant": 4.87, "static_dielectric_constant": 17.8, "mean_born_charges_e": {"Al": 2.86, "Hf": 4.68, "N": -2.95, "O": -2.43}}, "notes_on_the_results": {"remarks": ["1 of the 6 melts showed Bragg peaks at first, and ended amorphous only when cooled again, faster."]}, "run_times": ["r²SCAN+rVV10 relaxation, perturbation theory with a field and Allen–Feldman sums in our DFT code (97 atoms): 740 s on 16 vCPUs (AMD EPYC)."]}